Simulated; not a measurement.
{"formula": "La6SnP2Te3", "space_group": "C2/m", "property": "orbital make-up of the electronic states", "method": {"name": "r²SCAN+rVV10, with Löwdin's projections of the states", "program": "our DFT code", "known_error": "In our tests on 61 crystals, our DFT code and VASP agreed within 0.05 eV on a centre and 1 point on a share nine times in ten, but another choice of orbitals often changes a share by 10 to 60% of itself, and typically moves a centre by 0.1 eV, or by 0.3 for an early metal's d and 0.7 for a metal's p."}, "notes": ["Our DFT code projects the states on free atoms' orbitals, made orthogonal by Löwdin's method, and our own script averages over energy, so counts and shares are approximate.", "A shell's centre is the mean energy of the middle 80% of its filled states, over all its element's atoms, and its marks are the means around their 10% and 90% points. Its count includes its share of the bonds, so a formally empty shell has one too.", "Energies are from the Fermi level, and states are counted down to −12 eV, or −17 for La 5d, Sn 5s, Sn 5p, P 3p, Te 5s and Te 5p. A shell may have gaps between its marks, so its centre is a mean and needn't be a level. Weight in a distant band can pull a mark far out, and the centre too.", "Densities of states are of both spins, and are converged to about 5%, except beside narrow peaks and in dips. Those at the Fermi level are averaged over about 0.1 eV, so beside a steep edge they take in its tail.", "The rest of the states lies in shells that aren't named, such as most elements' outer s, or in no orbital, as between the atoms. Most metals' empty p shells aren't projected on, so their neighbours' counts and shares take in part of that weight.", "The d shell of La is wide enough to take in part of the neighbours' states, so its weight in the filled states and at the Fermi level can be too high.", "The f shell of La is empty in the free atom, so its count is mixed in from other states, and its weight in the filled states and at the Fermi level depends much on the projection.", "These states are calculated without spin–orbit coupling, which would split Sn 5p and Te 5p."], "structure": {"cell": {"a": 19.666, "b": 4.45, "c": 9.065, "beta": 104.6}, "sites": [["La", "4i", 0.1663, 0, 0.106], ["La", "4i", 0.1742, 0, 0.5657], ["La", "4i", 0.4909, 0, 0.7506], ["Sn", "2a", 0, 0, 0], ["P", "4i", 0.3307, 0, 0.6631], ["Te", "2c", 0, 0, 0.5], ["Te", "4i", 0.3356, 0, 0.1688]], "relaxed_in": "r²SCAN+rVV10", "starting_structure": "a calculated one from the Alexandria database"}, "values": {"filled_shells": {"La 5d": {"electrons_per_atom": 2.0, "centre_eV": null, "lower_mark_eV": null, "upper_mark_eV": -0.5}, "La 4f": {"electrons_per_atom": 0.2, "centre_eV": -2.08, "lower_mark_eV": -4.9, "upper_mark_eV": -0.3}, "Sn 5s": {"electrons_per_atom": 1.3, "centre_eV": -6.81, "lower_mark_eV": -7.0, "upper_mark_eV": -5.9}, "Sn 5p": {"electrons_per_atom": 3.0, "centre_eV": -1.23, "lower_mark_eV": -2.3, "upper_mark_eV": -0.8}, "P 3p": {"electrons_per_atom": 3.8, "centre_eV": -2.58, "lower_mark_eV": -3.4, "upper_mark_eV": -2.3}, "Te 5s": {"electrons_per_atom": 1.6, "centre_eV": -11.79, "lower_mark_eV": -11.9, "upper_mark_eV": -11.6}, "Te 5p": {"electrons_per_atom": 4.4, "centre_eV": -3.52, "lower_mark_eV": -4.3, "upper_mark_eV": -2.5}}, "states_at_the_fermi_level_per_eV_per_atom": 0.41, "mean_states_per_eV_per_atom_in_ranges_from_the_fermi_level": {"−1.5 to 0 eV": 0.42, "−0.3 to 0 eV": 0.33, "0 to 0.3 eV": 0.42, "0 to 1.5 eV": 0.79}, "shares_at_the_fermi_level_percent": {"La 5d": 74, "La 4f": 10, "Te 5p": 5, "Sn 5p": 5, "P 3p": 2, "the rest": 4}, "states_at_the_fermi_level_per_eV_per_atom_of_its_element": {"La 5d": 0.61, "La 4f": 0.084, "Sn 5s": 0.002, "Sn 5p": 0.22, "P 3p": 0.054, "Te 5s": 0.002, "Te 5p": 0.077}}, "ground_state": {"method": "r²SCAN+rVV10", "program": "our DFT code", "energy_above_hull_meV_per_atom": 21, "magnetic_order": "none"}, "notes_on_the_results": {"notes": ["Part of La 5d lies far down, among the s bands, which pull its lower mark down to −7.7 eV, and can pull its centre too, which comes out at −2.71 eV, so neither is given as a value.", "Within 1.5 eV of the Fermi level the density of states, per eV and atom and averaged over about 0.1 eV, is highest (2.02) at the upper end of that range. Within 1.5 eV of the Fermi level it is lowest (0.16) at −0.55 eV."]}, "run_times": {"this_property": ["Our DFT code, r²SCAN+rVV10 single point with density of states (12 atoms, 256 k-points, 1,800-point k-mesh for the density of states): 2.2 min on 16 vCPUs (AMD EPYC)."]}}